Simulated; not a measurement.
{"formula": "LaZn3As3", "space_group": "Ama2", "property": "electric field gradients and quadrupole couplings", "method": {"name": "r²SCAN", "program": "dft", "known_error": "In our tests on 74 crystals, 83 quadrupole couplings of various elements lay typically 10% from the measured ones, and within 25% four times in five, though small ones can be far off."}, "notes": ["The gradients are for atoms at rest. Vzz is the tensor's principal value of largest size. A coupling is the size of eQVzz/h, for the isotope's tabulated quadrupole moment Q (Stone, IAEA, INDC(NDS)-0833, 2021). A site's number counts its element's sites in the structure's order."], "caution": "Some of these results are doubtful; see the notes after them.", "values": {"sites": {"La": {"Vzz_1e21_V_per_m2": 3.24, "asymmetry": 0.03, "isotope": "139La", "quadrupole_coupling_size_MHz": 16.1, "highest_NQR_line_MHz": 3.46}, "Zn1": {"Vzz_1e21_V_per_m2": 12.5, "asymmetry": 0.21, "isotope": "67Zn", "quadrupole_coupling_size_MHz": 36.9, "highest_NQR_line_MHz": 11.0}, "Zn2": {"Vzz_1e21_V_per_m2": -1.57, "asymmetry": 0.19, "isotope": "67Zn", "quadrupole_coupling_size_MHz": 4.63, "highest_NQR_line_MHz": 1.38}, "As1": {"Vzz_1e21_V_per_m2": 5.75, "asymmetry": 1.0, "isotope": "75As", "quadrupole_coupling_size_MHz": 43.2, "highest_NQR_line_MHz": 24.9}, "As2": {"Vzz_1e21_V_per_m2": -5.76, "asymmetry": 0.09, "Vzz_axis": "along a", "isotope": "75As", "quadrupole_coupling_size_MHz": 43.3, "highest_NQR_line_MHz": 21.7}}}, "structure": {"cell": {"a": 20.613, "b": 7.264, "c": 4.179}, "sites": [["La", "4a", 0, 0, 0], ["Zn", "4b", 0.25, 0.1959, 0.4118], ["Zn", "8c", 0.1315, 0.3316, 0.0067], ["As", "4b", 0.25, 0.365, 0.9059], ["As", "8c", 0.0897, 0.1659, 0.5033]], "relaxed_in": "r²SCAN", "starting_structure": "a guess, made by putting other elements into another crystal's structure, and relaxing or resizing it with learned potentials"}, "ground_state": {"method": "r²SCAN", "program": "dft", "energy_above_hull_meV_per_atom": 9, "magnetic_order": "none"}, "notes_on_the_results": {"notes": ["By Löwdin's projections, As1's p orbital along the axis of Vzz holds 1.52 electrons, and the two across it 1.56 each on average; As2's p orbital along the axis of Vzz holds 1.47 electrons, and the two across it 1.43 each on average. These counts move charge from anions to cations, so they compare only between sites with like neighbours, and to about 0.03 electron. In our tests an imbalance of under 0.2 electron followed the gradient poorly.", "Where the asymmetry is near 1, Vzz's sign and axis say little.", "The remaining notes are on the crystal's structure and ground state.", "The crystal lies 9 meV per atom above another structure of this formula, one built by analogy with a form of PuZn₃As₃, in space group R-3.", "In r²SCAN, a gap as narrow as this crystal's is often half the real one, or less."]}, "run_times": {"this_property": ["r²SCAN single point with electric field gradients (14 atoms, 120 k-points): 34 s on 4 vCPUs (AMD EPYC).", "r²SCAN single point (14 atoms, 120 k-points): 1.7 min on 4 vCPUs (Intel Xeon).", "Together these used 9.1 vCPU-minutes."]}}